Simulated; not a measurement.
{"formula": "ZnMnGeO4", "space_group": "Pnma", "property": "Bader charges", "method": {"name": "r²SCAN+U (U = 1.7 eV on Mn), with Bader's analysis of the density", "program": "our DFT code", "known_error": "In our tests on over 100 crystals, our DFT code's and VASP's mean charges of an element differed by 0.01 e in the median, and by about 0.3 e at most, in perchlorates, where our DFT code's match a calculation with all the electrons."}, "notes": ["A Bader charge is not an oxidation state: in a salt it's usually smaller, and in an alloy it also counts how the atoms share the space.", "Our own script averages the atoms' charges, and gives any maximum of the density on a bond between two like atoms of a non-metal or metalloid to those atoms.", "The remaining notes are on the crystal's structure and ground state.", "In our tests on oxides of divalent Mn or Ni, the gap in r²SCAN with a U was mostly too narrow, by up to 1.8 eV.", "r²SCAN+U can choose the wrong magnetic order, or give one to a crystal that really has none."], "structure": {"cell": {"a": 10.696, "b": 6.187, "c": 4.971}, "sites": [["Zn", "4a", 0, 0, 0], ["Mn", "4c", 0.2231, 0.25, 0.489], ["Ge", "4c", 0.4094, 0.25, 0.9307], ["O", "4c", 0.0577, 0.25, 0.7363], ["O", "4c", 0.4115, 0.25, 0.2805], ["O", "8d", 0.1596, 0.5255, 0.2686]], "relaxed_in": "r²SCAN+U (U = 1.7 eV on Mn)", "starting_structure": "a calculated one from the Materials Project"}, "values": {"mean_charges_e": {"Zn": 1.37, "Mn": 1.57, "Ge": 2.39, "O": -1.33}, "mean_basin_volumes_Å3": {"Zn": 9.1, "Mn": 10.4, "Ge": 8.0, "O": 13.7}}, "ground_state": {"method": "r²SCAN+U", "program": "our DFT code", "energy_above_hull_meV_per_atom": 23, "magnetic_order": "antiferromagnetic"}, "run_times": {"this_property": ["Our DFT code, r²SCAN+U single point with Bader charges (28 atoms, 120 k-points, spin-polarised): 55 s on 16 vCPUs (AMD EPYC)."]}}